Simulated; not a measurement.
{"formula": "NaBiCr2O8", "space_group": "I-4m2", "property": "electric field gradients and quadrupole couplings", "method": {"name": "r²SCAN", "program": "dft", "known_error": "In our tests on 74 crystals, 83 quadrupole couplings of various elements lay typically 10% from the measured ones, and within 25% four times in five, though small ones can be far off."}, "notes": ["The gradients are for atoms at rest. Vzz is the tensor's principal value of largest size. A coupling is the size of eQVzz/h, for the isotope's tabulated quadrupole moment Q (Stone, IAEA, INDC(NDS)-0833, 2021, and for Bi arXiv:2503.19488). A site's number counts its element's sites in the structure's order. The gradients are calculated with harder PAW data than usual, which can change the gradients at elements other than Bi by about a tenth.", "Spin–orbit coupling is left out, which can move the gradients at and beside Bi. In our tests it moved some heavy elements' by next to nothing, and Bi's in Bi₂Se₃ by over half.", "The remaining notes are on the crystal's structure and ground state.", "With spin–orbit coupling a gap in r²SCAN is usually too narrow, so it needn't be nearer the real one than the gap without."], "caution": "Some of these results are doubtful; see the notes after them.", "values": {"sites": {"Na": {"Vzz_1e21_V_per_m2": 0.52, "asymmetry": 0.0, "isotope": "23Na", "quadrupole_coupling_size_MHz": 1.31, "highest_NQR_line_MHz": 0.655}, "Bi": {"Vzz_1e21_V_per_m2": 4.83, "asymmetry": 0.0, "Vzz_axis": "along c", "isotope": "209Bi", "quadrupole_coupling_size_MHz": 49.3, "highest_NQR_line_MHz": 8.21}, "Cr1": {"Vzz_1e21_V_per_m2": 0.069, "asymmetry": 0.0, "isotope": "53Cr", "quadrupole_coupling_size_MHz": 0.252, "highest_NQR_line_MHz": 0.126}, "Cr2": {"Vzz_1e21_V_per_m2": -2.51, "asymmetry": 0.0, "isotope": "53Cr", "quadrupole_coupling_size_MHz": 9.11, "highest_NQR_line_MHz": 4.55}, "O1": {"Vzz_1e21_V_per_m2": 5.28, "asymmetry": 0.04, "isotope": "17O", "quadrupole_coupling_size_MHz": 3.27, "highest_NQR_line_MHz": 0.98}, "O2": {"Vzz_1e21_V_per_m2": 3.05, "asymmetry": 0.98, "isotope": "17O", "quadrupole_coupling_size_MHz": 1.89, "highest_NQR_line_MHz": 0.5}}}, "structure": {"cell": {"a": 7.255, "c": 6.282}, "sites": [["Na", "2a", 0, 0, 0], ["Bi", "2c", 0, 0.5, 0.25], ["Cr", "2b", 0, 0, 0.5], ["Cr", "2d", 0, 0.5, 0.75], ["O", "8i", 0.1821, 0, 0.6547], ["O", "8i", 0.3226, 0, 0.0868]], "relaxed_in": "r²SCAN", "starting_structure": "a calculated one, made by putting other elements into a structure from the Materials Project or the Crystallography Open Database and relaxing it with the learned potential PET-OMat"}, "ground_state": {"method": "r²SCAN", "program": "dft", "energy_above_hull_meV_per_atom": 0, "magnetic_order": "none"}, "notes_on_the_results": {"notes": ["By Löwdin's projections, Bi's p orbital along the axis of Vzz holds 0.45 electrons, and the two across it 0.47 each on average. These counts move charge from anions to cations, so they compare only between sites with like neighbours, and to about 0.03 electron. In our tests an imbalance of under 0.2 electron followed the gradient poorly.", "Where the asymmetry is near 1, Vzz's sign and axis say little.", "The remaining notes are on the crystal's structure and ground state.", "Without spin–orbit coupling, a wide gap in r²SCAN of an oxide of Bi is typically within about 10% of the measured edge of absorption."]}, "run_times": {"this_property": ["r²SCAN single point with electric field gradients (12 atoms, 6×6×6 k-mesh, 800 eV cutoff): 33 s on 4 vCPUs (Intel Xeon).", "r²SCAN single point (12 atoms, 6×6×6 k-mesh): 15 s on 4 vCPUs (Intel Xeon).", "Together these used 3.2 vCPU-minutes."]}}